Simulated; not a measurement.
{"formula": "TiRuSi", "space_group": "Ima2", "property": "orbital make-up of the electronic states", "method": {"name": "r²SCAN, with Löwdin's projections of the states", "program": "our DFT code", "known_error": "In our tests on 61 crystals, our DFT code and VASP agreed within 0.05 eV on a centre and 1 point on a share nine times in ten, but another choice of orbitals often changes a share by 10 to 60% of itself, and typically moves a centre by 0.1 eV, or by 0.3 for an early metal's d and 0.7 for a metal's p."}, "notes": ["Our DFT code projects the states on free atoms' orbitals, made orthogonal by Löwdin's method, and our own script averages over energy, so counts and shares are approximate.", "A shell's centre is the mean energy of the middle 80% of its filled states, over all its element's atoms, and its marks are the means around their 10% and 90% points. Its count includes its share of the bonds, so a formally empty shell has one too.", "Energies are from the Fermi level, and states are counted down to −12 eV, or −17 for Ti 3d and Si 3p. A shell may have gaps between its marks, so its centre is a mean and needn't be a level. Weight in a distant band can pull a mark far out, and the centre too.", "Densities of states are of both spins, and are converged to about 5%, except beside narrow peaks and in dips. Those at the Fermi level are averaged over about 0.1 eV, so beside a steep edge they take in its tail.", "The rest of the states lies in shells that aren't named, such as most elements' outer s, or in no orbital, as between the atoms. Most metals' empty p shells aren't projected on, so their neighbours' counts and shares take in part of that weight."], "caution": "The crystal's structure or ground state is in some doubt; see the notes after the results.", "values": {"filled_shells": {"Ti 3d": {"electrons_per_atom": 2.9, "centre_eV": -2.35, "lower_mark_eV": -5.6, "upper_mark_eV": -0.6}, "Ru 4d": {"electrons_per_atom": 7.4, "centre_eV": -2.99, "lower_mark_eV": -5.4, "upper_mark_eV": -1.1}, "Si 3p": {"electrons_per_atom": 3.0, "centre_eV": -3.85, "lower_mark_eV": -5.8, "upper_mark_eV": -1.3}}, "states_at_the_fermi_level_per_eV_per_atom": 0.31, "mean_states_per_eV_per_atom_in_ranges_from_the_fermi_level": {"−1.5 to 0 eV": 0.61, "−0.3 to 0 eV": 0.41, "0 to 0.3 eV": 0.35, "0 to 1.5 eV": 0.8}, "shares_at_the_fermi_level_percent": {"Ti 3d": 46, "Ru 4d": 39, "Si 3p": 9, "the rest": 7}, "states_at_the_fermi_level_per_eV_per_atom_of_its_element": {"Ti 3d": 0.42, "Ru 4d": 0.36, "Si 3p": 0.084}}, "structure": {"cell": {"a": 7.056, "b": 11.141, "c": 6.458}, "sites": [["Ti", "4b", 0.25, 0.004, 0], ["Ti", "4b", 0.25, 0.2238, 0.3526], ["Ti", "4b", 0.25, 0.6954, 0.8797], ["Ru", "4a", 0, 0, 0.3294], ["Ru", "8c", 0.035, 0.6263, 0.2071], ["Si", "4b", 0.25, 0.031, 0.5902], ["Si", "8c", 0.0072, 0.6675, 0.5786]], "relaxed_in": "r²SCAN", "starting_structure": "a measured one from the Crystallography Open Database"}, "ground_state": {"method": "r²SCAN", "program": "our DFT code", "energy_above_hull_meV_per_atom": 0, "magnetic_order": "none"}, "notes_on_the_results": {"notes": ["Within 1.5 eV of the Fermi level the density of states, per eV and atom and averaged over about 0.1 eV, is highest (1.16) at the upper end of that range. Within 1.5 eV of the Fermi level it is lowest (0.30) at −0.05 eV.", "The remaining notes are on the crystal's structure and ground state.", "Learned potentials relaxed some other structures of this formula and put them higher, and DFT didn't calculate them, so one may still be lower."]}, "run_times": {"this_property": ["Our DFT code, r²SCAN single point with density of states (18 atoms, 7×7×7 k-mesh, 12×12×12 k-mesh for the density of states): 95 s on 16 vCPUs (AMD EPYC)."]}}